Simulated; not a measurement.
{"formula": "Bi2OS2", "space_group": "C2/m", "property": "lattice thermal conductivity", "of": {"temperature_K": 300}, "method": {"name": "the phonons' Boltzmann equation with three-phonon, four-phonon and isotope scattering, and wave-like tunnelling between branches, on forces from r²SCAN+rVV10", "program": "The DFT code, phono3py 4.13 and FourPhonon 1.3, with our own scripts for the force constants", "known_error": "In our test of r²SCAN+rVV10 near 300 K on 14 crystals of layers or chains, and none of molecules, it was typically a factor of 1.4 from the measured value, and mostly too high."}, "notes": ["The crystal is taken as perfectly ordered, and any mixing of its elements on one kind of site, as in a solid solution, would usually lower the conductivity, and greatly if their masses differ widely.", "The conductivity is a mean over directions, for the perfect lattice as it is at 0 K, whether or not that survives to this temperature.", "The force constants were fitted to the forces in 142 randomly displaced supercells, with Born charges found by perturbation theory with r²SCAN.", "Across weak bonds the value is the least sure: in three layered crystals, other random supercells moved it by 11 to 24%, and the ratio of the best direction to the worst by up to 37%.", "The strongest bonds set the cubic forces' share, which says little of a loosely held atom.", "The carriers' medians are weighted by the heat that each mode carries, and that of the free path needn't be the product of the other two. These medians follow whichever modes still carry the heat, so more scattering can raise them.", "The carriers' speed along a direction is only its part that way, and the figures that name no direction are of the mean.", "Branches are counted from the lowest at each wavevector.", "The phonons' mesh has 1,050 wavevectors, and a listed mode's share of the heat is that of all its equivalent wavevectors together. The modes nearest Γ also stand for the longer waves that the mesh misses, so their shares, and those of the lowest frequencies, depend on the mesh.", "Tunnelling between branches is in the conductivity, and is left out of the shares of the heat and of the medians.", "An element's sites are numbered in the order in which the structure lists them.", "Wavevectors q are in the reciprocal axes of the conventional cell.", "The vibrations are calculated without spin–orbit coupling, which can shift them with such heavy atoms.", "The remaining notes are on the crystal's structure and ground state.", "Without spin–orbit coupling, the gap in r²SCAN+rVV10 of a compound of Pb, Bi or Po can be far wider than the real one, as it is in PbTe and Bi₂Te₃.", "With spin–orbit coupling a gap in r²SCAN+rVV10 is usually too narrow, so it needn't be nearer the real one than the gap without."], "caution": "Some of these results are doubtful; see the notes after them.", "values": {"conductivity_W_per_m_K": 2.3, "conductivity_by_axis_W_per_m_K": {"a": 1.1, "b": 4.5, "c": 1.4}, "principal_conductivities_W_per_m_K": [1.0, 1.4, 4.5], "isotopically_pure_conductivity_W_per_m_K": 2.3, "conductivity_in_100_nm_grains_W_per_m_K": 1.9, "conductivity_by_axis_within_one_100_nm_grain_W_per_m_K": {"a": 0.82, "b": 3.9, "c": 0.94}, "frequency_below_which_heat_is_carried_in_100_nm_grains_cm-1": {"50%": 46, "90%": 375}, "percent_of_heat_by_the_lowest_three_branches_in_100_nm_grains": 45, "lattice_thermal_diffusivity_mm2_per_s": 1.4, "isochoric_heat_capacity_MJ_per_m3_K": 1.61, "heat_carriers": {"median_free_path_nm": 13, "median_speed_km_per_s": 1.7, "median_lifetime_ps": 8.9, "percent_of_heat_capacity_that_carries_half_the_heat": 3.5}, "heat_carriers_along_the_best_direction": {"median_speed_km_per_s": 1.6, "median_lifetime_ps": 6.6, "percent_of_heat_capacity_that_carries_half_the_heat": 4.3}, "heat_carriers_along_the_worst_direction": {"median_speed_km_per_s": 0.93, "median_lifetime_ps": 17, "percent_of_heat_capacity_that_carries_half_the_heat": 0.43}, "frequency_below_which_heat_is_carried_cm-1": {"50%": 39, "90%": 266}, "percent_of_heat_by_frequency_cm-1": {"0 to 50": 62, "50 to 100": 17, "100 to 150": 8, "150 to 200": 2, "200 to 250": 1, "250 to 300": 1, "300 to 350": 1, "350 to 400": 1, "400 to 450": 4, "over 450": 4}, "percent_of_heat_by_branch": {"1": 19, "2": 19, "3": 16, "4": 6, "5": 6, "6": 5, "7 to 30": 30}, "modes_that_carry_the_most_heat": [{"branch": 3, "at": "q = (0, 0, 1/7)", "equivalent_wavevectors": 2, "frequency_cm-1": 13, "speed_km_per_s": 2.8, "lifetime_ps": 110, "percent_of_heat": 2.0}, {"branch": 1, "at": "q = (1/5, 1/15, 0)", "equivalent_wavevectors": 4, "frequency_cm-1": 15, "speed_km_per_s": 2.3, "lifetime_ps": 46, "percent_of_heat": 1.3}, {"branch": 2, "at": "q = (0, 0, 1/7)", "equivalent_wavevectors": 2, "frequency_cm-1": 11, "speed_km_per_s": 2.2, "lifetime_ps": 100, "percent_of_heat": 1.2}, {"branch": 2, "at": "q = (0, 1/15, 0)", "equivalent_wavevectors": 2, "frequency_cm-1": 13, "speed_km_per_s": 2.3, "lifetime_ps": 71, "percent_of_heat": 1.2}, {"branch": 2, "at": "q = (0, 1/15, 1/7)", "equivalent_wavevectors": 4, "frequency_cm-1": 12, "speed_km_per_s": 1.9, "lifetime_ps": 65, "percent_of_heat": 1.1}, {"branch": 3, "at": "q = (1/5, 0, −1/7)", "equivalent_wavevectors": 2, "frequency_cm-1": 19, "speed_km_per_s": 2.7, "lifetime_ps": 49, "percent_of_heat": 1.1}, {"branch": 3, "at": "q = (1/5, 0, 0)", "equivalent_wavevectors": 2, "frequency_cm-1": 17, "speed_km_per_s": 2.6, "lifetime_ps": 41, "percent_of_heat": 1.0}, {"branch": 3, "at": "q = (1/5, 1/15, 0)", "equivalent_wavevectors": 4, "frequency_cm-1": 20, "speed_km_per_s": 3.0, "lifetime_ps": 21, "percent_of_heat": 1.0}], "heat_capacity_weighted_anharmonic_linewidth_percent_of_frequency": 4.1, "cubic_forces_at_classical_thermal_displacements_percent_of_harmonic": 17, "four_phonon_percent_of_heat_carrying_phonons_scattering": 12, "tunnelling_percent_of_conductivity": 8}, "structure": {"cell": {"a": 10.986, "b": 4.108, "c": 10.546, "beta": 102.08}, "sites": [["Bi", "4i", 0.1119, 0, 0.3828], ["Bi", "4i", 0.198, 0, 0.863], ["O", "4i", 0.2421, 0, 0.0705], ["S", "4i", 0.3476, 0, 0.4097], ["S", "4i", 0.4173, 0, 0.7959]], "relaxed_in": "r²SCAN+rVV10", "starting_structure": "a calculated one from the Alexandria database"}, "ground_state": {"method": "r²SCAN+rVV10", "program": "dft", "energy_above_hull_meV_per_atom": 56, "magnetic_order": "none"}, "notes_on_the_results": {"notes": ["The direction of the lowest principal value lies 21° from the normal to b and c.", "The conductivity would be 15% higher without four-phonon scattering, and 4% lower in the relaxation-time approximation.", "Our own correction for the longest sound waves, which phono3py's mesh samples poorly, gives 7% of the conductivity.", "The grains' walls are taken to scatter every phonon. The conductivity in grains includes 0.18 W/(m K) of tunnelling, which was calculated again with the walls' scattering added to the modes' widths. The values by axis within one grain include tunnelling.", "Tunnelling isn't calculated again for the mean values without four-phonon scattering and with one isotope of each element, but is held at 0.18 W/(m K).", "By the fitted force constants, the lowest optical mode at Γ is 36 cm⁻¹, moving the atoms mostly along b, with 98% of its kinetic energy on Bi (98% on Bi1); and the lowest mode of the waves that double the cell, at the zone-boundary point q = (1, 0, 0), is 17 cm⁻¹, moving the atoms mostly along b, with 91% of its kinetic energy on Bi (60% on Bi1 and 31% on Bi2). Under 40 cm⁻¹ the fit can be off by tens of cm⁻¹, and can hide a weak instability. A mode can be low because its atoms are heavy, so these shares needn't show which atom is held most loosely.", "At 300 K its phonons are strongly damped. Heat then also shifts their frequencies, which is left out, and can change the value by a third or more.", "A separate calculation of its harmonic spectrum, by frozen waves, found no imaginary mode at its own wavevectors.", "The remaining notes are on the crystal's structure and ground state.", "The crystal lies 56 meV per atom above another structure of this formula, one from the Materials Project in space group P4/nmm."]}, "run_times": {"this_property": ["Drawing of randomly displaced supercells: 1 s on 4 vCPUs (Intel Xeon).", "r²SCAN+rVV10 single point, 130 runs: from 5 s (40 atoms, 2×2×2 k-mesh) to 36 s (50 atoms, 24 k-points) on 16 vCPUs, summing to 27 min.", "r²SCAN+rVV10 single point, 16 runs (30 atoms): from 17 s (2×2×2 k-mesh) to 28 s (8 k-points) on 4 vCPUs, summing to 5.7 min.", "r²SCAN DFPT permittivity and Born charges with their ground state (10 atoms, 80 k-points, further k-points of its own for the field's response): 30 s on 16 vCPUs (AMD EPYC).", "phono3py and FourPhonon, phonon Boltzmann transport with three-phonon scattering and randomly sampled four-phonon processes, after a fit of force constants to given forces (10 atoms, 1,050 three-phonon q-points): 5.6 min on 16 vCPUs (AMD EPYC).", "Together these used 9.1 vCPU-hours."]}}